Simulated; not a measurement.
{"step": "HMe-amd* → Me-amd* + H*", "abbreviations": {"HMe-amd": "N,N'-dimethylacetamidine, C4H10N2", "Me-amd": "N,N'-dimethylacetamidinate, C4H9N2"}, "face": "NiSi₂(111)", "about": "Part of a network of reactions for the thermal atomic layer deposition of NiSi2 on itself. The slab was cut from the crystal at rev-vdW-DF2's lattice (a = 5.437 Å), and is 10.9 Å thick, with its lowest 50% of atoms held and Si outermost. In rev-vdW-DF2 it had the lowest surface energy of 18 endings of 9 low-index faces that aren't polar, each in its smallest cell, at chemical potentials midway between those of the film's equilibria with its two neighbouring solids. In rev-vdW-DF2's tests of this slab with Cl, CO and an adatom, a finer k-mesh than the energies' moved an energy of adsorption by up to 0.02 eV (2.5%), a wider cell (where the site was the same) by 0.009 eV (1.1%), and more held layers by 0.01 eV (1.2%), where the percentages are of those energies' mean size.", "method": "Plane-wave PAW DFT in our DFT code. rev-vdW-DF2 made the structures and vibrations, from starts that learned potentials proposed, and r²SCAN+rVV10, optB88-vdW and RPBE are single points on those structures. optB88-vdW is close kin to rev-vdW-DF2, so their agreement shows little, and RPBE has no dispersion, so it binds large fragments too weakly. A star marks what is adsorbed. Each fragment is alone in its cell on a clean face, where a film that grows is crowded and rough. Energies are electronic, with no zero-point energy unless they say so. The slab is Ni36Si72, with its lowest 54 atoms held, in a cell of 1.15 nm² by 30 Å, with a dipole correction. Its k-mesh is 2×2 shifted for structures and 3×3 shifted for energies, which are extrapolated from a Gaussian smearing of 0.2 eV. Each energy had a search for lower electronic states. rev-vdW-DF2's also tested for a magnet, and the other methods have spin only where it found one. Wavenumbers are with the slab held still, so by the reduced mass the stretch of a bond to one of its atoms is too low, by up to about half where that atom is much the lighter. Reactants and products are each at their lowest found, and apart, from runs that aren't among those timed here. Free molecules and solids were relaxed in rev-vdW-DF2 too, in cells and meshes of their own, and each method has one cutoff for them and the slab. Atoms count as bonded within 1.22 times the sum of their covalent radii plus 0.1 Å, and hollows of different stacking aren't told apart.", "search": "The learned potential PET-MAD began 18 scans and 40 guesses with the bonds half made, and refined the lowest, which it also tried at 24 other places. Another learned potential climbed from 32 copies of the lowest tops. DFT tried 4 of the lowest paths, and a lower one may exist. Moves between sites and conformers are taken to be faster than the step. One calculator jumped between all these structures, which is the likely cause of any warning on its trajectory's energy.", "known_errors": ["Against 15 barriers of small molecules on Ru, Rh, Ir and NiAl, derived from measurements (three are those of functionals that match molecular beams, one of them RPBE), the mean absolute error was 0.41 eV (46% of the mean size) in rev-vdW-DF2, 0.50 (55%) in r²SCAN+rVV10, 0.35 (39%) in optB88-vdW and 0.16 (18%) in RPBE. On average rev-vdW-DF2 put the 7 from the gas 0.56 eV (77%) too low, the 5 splittings on the surface 0.29 eV (31%) too low and the 3 recombinations 0.28 eV (22%) too high. In rev-vdW-DF2, 29 differences between them of over 0.2 eV (0.87 on average) were 58% off, and 86% had the right sign. So rev-vdW-DF2 missed our pass mark (0.2 eV and 25%, with differences under 50% off and 85% right in sign). RPBE met it. Trends between faces are barely tested. No measured case had a halogen, a precursor or a large ligand, or was on Mo or a silicide.", "A random 162 steps were searched again on PET-MAD alone, about three times as hard and from another seed. In rev-vdW-DF2 its top was over 0.1 eV lower (about 14% of a typical barrier) in 24, and that much higher in 11. Only 10 of the lower ones were converged saddles that lead to the products, and those were at most 0.5 eV lower.", "As a test of the program alone, VASP made r²SCAN+rVV10 single points on the same structures for 1099 steps of smaller fragments without spin. Its barriers differed from our DFT code's by a mean 0.004 eV (0.6% of their mean size), and by at most 0.03."], "outcome": "The top is a saddle that was converged on DFT's forces, with a negative curvature along its mode. DFT relaxations from its two sides gave the structures before and after it. Those could stop at 0.05 eV/Å, so either may be a shelf and no true minimum.", "top_above_the_reactants_eV": {"rev-vdW-DF2": 0.75, "r²SCAN+rVV10": 0.79, "optB88-vdW": 0.72, "RPBE": 0.85, "range": "0.13 eV, 17% of their mean size (0.07 eV without RPBE)"}, "top_above_the_free_molecule_eV": {"rev-vdW-DF2": -0.69, "r²SCAN+rVV10": -0.84, "optB88-vdW": -0.77, "RPBE": 0.42, "range": "1.26 eV, 185% of their mean size (0.15 eV without RPBE)", "signs": "differ, but only by RPBE's"}, "reaction_energy_eV": {"rev-vdW-DF2": -0.34, "r²SCAN+rVV10": -0.45, "optB88-vdW": -0.41, "RPBE": -0.21, "range": "0.24 eV, 68% of their mean size (0.11 eV without RPBE)", "signs": "agree"}, "rates": {"about": "By transition-state theory, at kT/h over the highest in free energy of the top and the two sides, with no tunnelling, diffusion or count of equivalent paths. Where two fragments meet, a constant is per site, and is to be multiplied by both coverages. The adsorbate's atoms vibrate harmonically on a rigid slab, with imaginary modes and those under 50 cm⁻¹ raised to that, which understates the entropy of what is loosely bound.", "°C": [200, 300, 400], "forward": {"rev-vdW-DF2_zero_point_change_to_the_top_eV": -0.2, "rev-vdW-DF2_prefactor_over_the_top_at_300_°C_per_s": "3.4e+12", "log10_rate_constant_per_s": {"rev-vdW-DF2": [6.6, 7.6, 8.4], "r²SCAN+rVV10": [6.2, 7.3, 8.2], "optB88-vdW": [6.9, 8.0, 8.7], "RPBE": [5.5, 6.8, 7.7], "range": [1.4, 1.2, 1.0], "range_without_RPBE": [0.7, 0.7, 0.5]}}, "backward": {"rev-vdW-DF2_zero_point_change_to_the_top_eV": -0.09, "rev-vdW-DF2_prefactor_over_the_top_at_300_°C_per_s": "2.7e+13", "log10_rate_constant_per_s": {"rev-vdW-DF2": [2.7, 4.6, 6.0], "r²SCAN+rVV10": [1.2, 3.4, 4.9], "optB88-vdW": [2.3, 4.3, 5.7], "RPBE": [3.1, 4.9, 6.3], "range": [1.9, 1.5, 1.4], "range_without_RPBE": [1.5, 1.2, 1.1]}}, "from_the_gas": {"about": "Of an ideal gas that is trapped at every collision, and then either leaves or takes this step, on 15 sites a nm².", "collisions_per_site_and_s_at_10_Pa": [8700.0, 7900.0, 7300.0], "log10_chance_per_collision": {"rev-vdW-DF2": [0.0, 0.0, -0.1], "r²SCAN+rVV10": [0.0, 0.0, 0.0], "optB88-vdW": [0.0, 0.0, 0.0], "RPBE": [-8.9, -8.2, -7.7], "range": [8.9, 8.2, 7.7], "range_without_RPBE": [0.0, 0.0, 0.1]}}}, "in_rev-vdW-DF2": {"apart": {"HMe-amd*": "N to 1 Si", "Me-amd*": "N to 1 Si (×2)", "H*": "H to 1 Si"}, "along_the_path": {"before": {"eV_against_the_top_on_the_structures_mesh": -0.77, "parting_N11–H12_Å": 1.03, "bonded": "N to 1 Si"}, "top": {"eV_against_the_top_on_the_structures_mesh": 0.0, "parting_N11–H12_Å": 1.53, "bonded": "N to 1 Si; H to 1 Si"}, "after": {"eV_against_the_top_on_the_structures_mesh": -1.09, "parting_N11–H12_Å": 3.35, "bonded": "N to 1 Si (×2); H to 1 Si"}}, "at_the_top": {"bonds_to_the_slab_Å": {"N5–Si(s)": [1.82], "H12–Si(s)": [1.65]}, "own_bonds_Å": {"C1–N5": 1.47, "N5–C6": 1.37, "C6–C7": 1.51, "C6–N11": 1.31, "N11–C13": 1.46}, "bader_charge_e": -0.81, "bader_charges_e": {"C1": 0.32, "N5": -1.39, "C6": 1.03, "C7": 0.01, "N11": -1.09, "C13": 0.33}, "work_function_eV": {"clean": 4.74, "with_it": 3.62}, "largest_move_of_a_slab_atom_Å": 0.11, "wavenumbers_cm-1": "966i 48 60 83 110 122 158 177 207 229 254 292 345 402 512 546 617 808 849 948 1001 1026 1074 1090 1105 1116 1149 1172 1322 1351 1385 1411 1413 1427 1436 1440 1446 1458 1560 2903 2916 2948 2961 2987 2989 3013 3022 3055", "structure_Å": "C1 0.00 0.00 2.64; H2 -0.15 -0.65 3.52; H3 -0.86 -0.14 1.97; H4 0.00 1.06 2.96; N5 1.23 -0.37 1.92; C6 2.33 -0.66 2.69; C7 2.37 -0.12 4.10; H8 1.79 0.80 4.20; H9 3.41 0.10 4.38; H10 1.98 -0.85 4.82; N11 3.31 -1.38 2.20; H12 3.03 -2.65 1.38; C13 4.46 -1.72 3.02; H14 4.17 -2.16 3.99; H15 5.06 -2.46 2.47; H16 5.10 -0.84 3.21; Si(s) 1.18 -0.32 0.10; Si(s) 3.06 -3.59 0.03"}}, "notes": ["No barrier was sought between the gas and its adsorbed state."], "run_times": ["a search for a fragment's poses with the learned potential PET-MAD (124 atoms): 1,367 s on 16 vCPUs (AMD EPYC).", "a search for a step's saddles with the learned potential PET-MAD (124 atoms): 2,598 s on 16 vCPUs (AMD EPYC).", "rev-vdW-DF2 search for a saddle and its ends in our DFT code, with the learned potential PET-MAD choosing the steps, 2 runs (124 atoms): 1,159 to 1,789 s each on 16 vCPUs (AMD EPYC, Intel Xeon).", "rev-vdW-DF2 relaxation of a slab in our DFT code (108 atoms): 33 s on 16 vCPUs (AMD EPYC).", "rev-vdW-DF2 single point on a slab in our DFT code, with a search for lower electronic states, 3 runs (108 to 124 atoms): 26 to 523 s each on 16 vCPUs (AMD EPYC).", "r²SCAN+rVV10 single point on a slab in our DFT code, with a search for lower electronic states, 2 runs (108 to 124 atoms): 154 to 188 s each on 16 vCPUs (AMD EPYC).", "optB88-vdW single point on a slab in our DFT code, with a search for lower electronic states, 2 runs (108 to 124 atoms): 47 to 78 s each on 16 vCPUs (AMD EPYC).", "RPBE single point on a slab in our DFT code, with a search for lower electronic states, 2 runs (108 to 124 atoms): 34 to 132 s each on 16 vCPUs (AMD EPYC).", "searches for saddles and their ends with a learned potential, and not DFT (124 atoms): 8 s on one shared H100.", "rev-vdW-DF2 force constants of an adsorbate by finite differences in our DFT code, 3 runs (124 atoms): 554 to 1,441 s each on 16 vCPUs (AMD EPYC, Intel Xeon)."]}